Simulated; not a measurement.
{"fragment": "Cp", "formula": "C5H5", "covered_by": "Al*, 12 in the cell, or 12.8 a nm²", "abbreviations": {"Cp": "cyclopentadienyl, C5H5"}, "face": "NiAl(110)", "about": "Part of a network of reactions for the thermal atomic layer deposition of NiAl on itself. The slab was cut from the crystal at rev-vdW-DF2's lattice (a = 2.881 Å), and is 6.2 Å thick, with its lowest 50% of atoms held and Al and Ni outermost. In rev-vdW-DF2 it had the lowest surface energy of 8 endings of 5 low-index faces that aren't polar, each in its smallest cell, at chemical potentials midway between those of the film's equilibria with its two neighbouring solids. In rev-vdW-DF2's tests of this slab with Cl, CO and an adatom, a finer k-mesh than the energies' moved an energy of adsorption by up to 0.02 eV (1.2%), a wider cell (where the site was the same) by 0.01 eV (1.1%), and more held layers by 0.04 eV (2.9%), where the percentages are of those energies' mean size.", "method": "Plane-wave PAW DFT in our DFT code. rev-vdW-DF2 made the structures and vibrations, from starts that learned potentials proposed, and r²SCAN+rVV10, optB88-vdW and RPBE are single points on those structures. optB88-vdW is close kin to rev-vdW-DF2, so their agreement shows little. RPBE has no dispersion, so it binds large fragments too weakly, to the slab and to each other. A star marks what is adsorbed. Energies are electronic, with no zero-point energy unless they say so. PET-MAD ran with D3 dispersion. The slab is Al32Ni32, with its lowest 32 atoms held, in a cell of 0.94 nm² by 25 Å, with a dipole correction. Its k-mesh is 2×2 shifted for structures and 3×3 for energies, which are extrapolated from a Gaussian smearing of 0.2 eV. Each energy had a search for lower electronic states. rev-vdW-DF2's also tested for a magnet, and the other methods have spin only where it found one. In a bond or a structure the slab's atoms are marked (s) and the layer's (l), and z is from the slab's highest atom under the layer alone. Atoms count as bonded within 1.22 times the sum of their covalent radii plus 0.1 Å, and hollows of different stacking aren't told apart. Wavenumbers are with the slab held still, so by the reduced mass the stretch of a bond to one of its atoms is too low, by up to about half where that atom is much the lighter. The layer is held still too, so the stretch of a heavy atom's bond to one of its light atoms can be several times too low. The layer serves as the surface. Its atoms stay near their places in the lowest arrangement found in which all touch the slab, and none of the slab's moves by over about 1.8 Å. Each energy is taken against that layer alone. Whatever the equation names is added to the whole layer. Whether such a layer would form, or last at a process's temperature, isn't tested here.", "the_layer_alone_in_rev-vdW-DF2": {"copies_by_their_bonds": {"Al to 2 Al and 2 Ni": 8, "Al to 2 Al": 4}, "contacts_of_bonding_length_between_copies": {"Al–Al": 24}}, "known_errors": ["Against 9 binding energies of H, O and small molecules on Ru, Rh and Ir, derived from measurements, the mean absolute error was 0.33 eV (29% of the mean size) in rev-vdW-DF2, 0.49 (43%) in r²SCAN+rVV10, 0.33 (29%) in optB88-vdW and 0.29 (25%) in RPBE. In rev-vdW-DF2, all of them were too strong. RPBE's error is mostly that of NH₃ and two alkanes, which it binds too weakly or not at all. In rev-vdW-DF2, 7 differences between them of over 0.2 eV (0.61 on average) were 25% off, and 100% had the right sign. So rev-vdW-DF2 missed our pass mark (0.2 eV and 25%, with differences under 50% off and 85% right in sign). Trends between faces are barely tested. No measured case had a halogen, a precursor or a large ligand, or was on Mo or a compound.", "That check is of clean faces. Among spectators only two values were checked, water's binding among O on Ru and CO's barrier to burning among O on Rh (with 0.44 of a layer, against the measured 0.5), and the mean absolute error was 0.18 eV (20% of the mean size) in rev-vdW-DF2, 0.33 (37%) in r²SCAN+rVV10, 0.18 (21%) in optB88-vdW and 0.27 (30%) in RPBE. These are too few for a pass.", "A lower arrangement may exist. A fragment that is no step's reactant has seldom had such a start.", "Of 161 random states and tops on covered faces, a search twice as long from another seed found one lower by over 0.1 eV for 29 (18%), by 1.12 eV at most, and only a higher one for 25. It found one for 1 of the 2 that had none.", "In 14 random cases with no spin in the narrower cells, VASP's r²SCAN+rVV10 gave the saddles' heights over their two ends within 0.008 eV of this program's on average (1.0% of their mean size), and 0.04 eV at worst."], "search": "The learned potential PET-MAD relaxed 112 starts, and then 96 changes to the lowest. Another learned potential relaxed the lowest again, with more starts. DFT relaxed 5 of the proposed structures.", "reaction": "5 CH4(g) → (Cp)* + 7.5 H2(g)", "its_energy_eV": {"covered": {"rev-vdW-DF2": 5.18, "r²SCAN+rVV10": 5.93, "optB88-vdW": 5.12, "RPBE": 6.17, "range": "1.05 eV, 19% of their mean size (0.81 eV without RPBE)", "signs": "agree"}, "clean": {"rev-vdW-DF2": 5.38, "r²SCAN+rVV10": 5.9, "optB88-vdW": 5.48, "RPBE": 7.09}}, "rise_from_the_clean_face_eV": {"rev-vdW-DF2": -0.2, "r²SCAN+rVV10": 0.03, "optB88-vdW": -0.36, "RPBE": -0.93, "range": "0.96 eV, 253% of their mean size (0.39 eV without RPBE)", "signs": "too near zero to tell"}, "in_rev-vdW-DF2": {"bonded": "C to 1 Al (×5)", "bonded_on_the_clean_face": "C to 1 Ni (×2); C to 1 Al; C to 1 Al and 1 Ni (×2)", "bonds_to_the_slab_Å": {"C1–Al(l)": [2.31], "C3–Al(l)": [2.29], "C5–Al(l)": [2.29], "C7–Al(l)": [2.31], "C9–Al(l)": [2.33]}, "own_bonds_Å": {"C1–C3": 1.42, "C3–C5": 1.42, "C5–C7": 1.42, "C1–C9": 1.42, "C7–C9": 1.42}, "bader_charge_e": -0.76, "bader_charges_e": {"C1": -0.2, "C3": -0.21, "C5": -0.22, "C7": -0.2, "C9": -0.19}, "work_function_eV": {"the_layer_alone": 4.4, "with_it": 4.15}, "wavenumbers_cm-1": "34 46 50 164 167 211 587 588 778 778 804 835 836 873 877 1001 1003 1050 1052 1117 1245 1337 1338 1417 1417 3127 3131 3142 3143 3153", "structure_Å": "C1 0.00 0.00 5.60; H2 1.05 -0.28 5.56; C3 -1.11 -0.89 5.63; H4 -1.05 -1.98 5.61; C5 -2.30 -0.12 5.63; H6 -3.32 -0.51 5.62; C7 -1.93 1.26 5.61; H8 -2.61 2.10 5.57; C9 -0.51 1.33 5.59; H10 0.09 2.24 5.53; Al(l) -1.21 0.26 3.65"}, "notes_on_the_results": {"doubts": ["(Cp)* moves an atom of the slab or the layer by 1.09 Å, so it doesn't simply lie on the face as that was cut."]}, "run_times": ["a search for a fragment's layers with the learned potential PET-MAD (84 atoms): 852 s on 16 vCPUs (AMD EPYC).", "anneals by molecular dynamics, and relaxations with a learned potential, and not DFT (76 atoms): 113 s on one shared H100.", "relaxations with a learned potential, and not DFT, 2 runs (76 to 86 atoms): 1 to 29 s each on one shared H100.", "rev-vdW-DF2 relaxation of a slab in our DFT code, 10 runs (76 to 86 atoms): 21 to 439 s each on 16 vCPUs (AMD EPYC, Intel Xeon).", "rev-vdW-DF2 single point on a slab in our DFT code, with a search for lower electronic states, 5 runs (76 to 86 atoms): 26 to 250 s each on 16 vCPUs (AMD EPYC, Intel Xeon).", "a search for a fragment's poses with the learned potential PET-MAD (86 atoms): 1,102 s on 16 vCPUs (Intel Xeon).", "r²SCAN+rVV10 single point on a slab in our DFT code, with a search for lower electronic states, 2 runs (76 to 86 atoms): 98 to 320 s each on 16 vCPUs (AMD EPYC, Intel Xeon).", "optB88-vdW single point on a slab in our DFT code, with a search for lower electronic states, 2 runs (76 to 86 atoms): 35 to 43 s each on 16 vCPUs (AMD EPYC, Intel Xeon).", "RPBE single point on a slab in our DFT code, with a search for lower electronic states, 2 runs (76 to 86 atoms): 23 to 55 s each on 16 vCPUs (AMD EPYC).", "rev-vdW-DF2 force constants of an adsorbate by finite differences in our DFT code, 2 runs (86 atoms): 388 to 1,219 s each on 16 vCPUs (AMD EPYC, Intel Xeon)."]}